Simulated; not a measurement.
{"formula": "La3Pt5Al6", "space_group": "Pmmn", "property": "relaxed structure and formation energy", "method": {"name": "r²SCAN", "program": "dft", "known_error": "On alloys and other crystals with few anions or none in our tests, it missed measured formation enthalpies by 0.05 eV per atom and volumes by 1.5% on average. Its competing phases and elements may have used any of our builds. Put on one zero, their energies agreed within 0.13 meV per atom in nine of ten, but about one magnetic run in fifty ended in another state."}, "notes": ["A learned potential took the relaxation's first steps, and DFT finished it. No distortion of lower symmetry was looked for, except any that an order of spins or orbitals brings, so the crystal may be unstable against one.", "The values with spin–orbit coupling rest on a further run, with no atom moved. All the others leave it out.", "The hull is built from a list of measured and predicted phases of these elements, in the same method. Most of those were relaxed by a learned potential and then loosely by DFT, which in a few left the potential's cell as it was.", "In our tests the cohesive energies of 22 transition metals missed by 0.4 eV per atom on average, and a compound carries its elements' errors in proportion.", "The states at the Fermi level are averaged over about 0.1 eV.", "A label such as La1 counts that element's sites, in the structure's order.", "The formation energy is relative to double hcp La, fcc Pt and fcc Al.", "Our list of phases has no other structure of this formula, so none was compared."], "structure": {"origin_choice": 2, "cell": {"a": 4.308, "b": 12.975, "c": 9.692}, "sites": [["La", "2a", 0.25, 0.25, 0.239], ["La", "4e", 0.25, 0.5524, 0.2538], ["Pt", "2a", 0.25, 0.25, 0.6961], ["Pt", "4e", 0.25, 0.1352, 0.9617], ["Pt", "4e", 0.25, 0.5937, 0.6264], ["Al", "2b", 0.25, 0.75, 0.0739], ["Al", "2b", 0.25, 0.75, 0.4619], ["Al", "4e", 0.25, 0.0988, 0.5174], ["Al", "4e", 0.25, 0.5669, 0.921]], "relaxed_in": "r²SCAN", "before_relaxation": {"source": "a calculated one from the Alexandria database", "space_group": "Pmmn", "origin_choice": 2, "cell": {"a": 4.321, "b": 13.113, "c": 9.631}, "sites": [["La", "2a", 0.25, 0.25, 0.2403], ["La", "4e", 0.25, 0.5529, 0.2529], ["Pt", "2a", 0.25, 0.25, 0.696], ["Pt", "4e", 0.25, 0.1345, 0.9619], ["Pt", "4e", 0.25, 0.5935, 0.6286], ["Al", "2b", 0.25, 0.75, 0.0754], ["Al", "2b", 0.25, 0.75, 0.4621], ["Al", "4e", 0.25, 0.0981, 0.5183], ["Al", "4e", 0.25, 0.5681, 0.9169]]}}, "values": {"formation_energy_eV_per_atom": -1.104, "energy_above_hull_meV_per_atom": 61, "cohesive_energy_eV_per_atom": 5.51, "band_gap_eV": 0.0, "states_at_fermi_level_per_eV_per_atom": 0.53, "unenhanced_sommerfeld_coefficient_mJ_per_K2_per_mol_of_atoms": 1.24, "density_g_per_cm3": 9.53, "volume_Å3_per_atom": 19.35, "magnetic_order": "none", "formation_energy_with_spin_orbit_eV_per_atom": -1.095, "band_gap_with_spin_orbit_eV": 0.0, "states_at_fermi_level_with_spin_orbit_per_eV_per_atom": 0.47, "dimensions_of_bonding": 3, "is_polar": false, "nearest_neighbours_Å": {"Pt–Al": 2.57, "La–Pt": 3.07}, "neighbours": {"La1": "6 Pt (2 at 3.07 and 4 at 3.23 Å), 10 Al at 3.34 to 3.72 Å and 2 La at 3.93 Å", "La2": "8 Pt at 3.10 to 3.73 Å, 8 Al at 3.10 to 3.26 Å and 1 La at 3.93 Å", "Pt1": "6 Al (2 at 2.62, 2 at 2.64 and 2 at 3.10 Å), 2 Pt at 2.97 Å and 4 La at 3.38 Å", "Pt2": "5 Al (2 at 2.59, 2 at 2.64 and 1 at 2.65 Å), 2 Pt at 2.97 and 2.98 Å and 3 La (1 at 3.07 and 2 at 3.19 Å)", "Pt3": "5 Al at 2.57 to 2.88 Å and 4 La (2 at 3.10 and 2 at 3.23 Å)", "Al1": "6 Pt (4 at 2.64 and 2 at 3.10 Å), 2 Al at 2.80 Å and 4 La (2 at 3.10 and 2 at 3.72 Å)", "Al2": "4 Pt (2 at 2.58 and 2 at 2.64 Å), 4 Al at 2.92 Å and 4 La (2 at 3.26 and 2 at 3.61 Å)", "Al3": "4 Pt (2 at 2.57, 1 at 2.62 and 1 at 2.71 Å), 2 Al at 2.92 Å and 4 La (2 at 3.15, 1 at 3.22 and 1 at 3.34 Å)", "Al4": "4 Pt (2 at 2.59, 1 at 2.65 and 1 at 2.88 Å), 3 Al (1 at 2.80 and 2 at 3.16 Å) and 5 La (2 at 3.15, 1 at 3.23 and 2 at 3.56 Å)"}, "lowest_mixture_of_other_formulas": [{"formula": "La3Pt4Al4", "space_group": "Immm", "share_of_atoms": 0.589, "formation_energy_eV_per_atom": -1.185, "structure_is_from": "Alexandria"}, {"formula": "LaPt3Al5", "space_group": "Pnma", "share_of_atoms": 0.321, "formation_energy_eV_per_atom": -1.117, "structure_is_by_analogy": true}, {"formula": "LaPt2Al2", "space_group": "I4/mmm", "share_of_atoms": 0.089, "formation_energy_eV_per_atom": -1.206, "structure_is_from": "Alexandria"}], "energy_above_that_mixture_meV_per_atom": 61}, "notes_on_the_results": {"notes": ["No lower state came from starting with parallel or opposed spins."]}, "run_times": {"relaxation_and_ground_state": ["The learned potential PET-MAD, first guess at the structure, which DFT may not use (28 atoms): 15 s on 4 vCPUs (AMD EPYC).", "r²SCAN single point (28 atoms, 20 k-points, spin-polarised): 53 s on 4 vCPUs (Intel Xeon).", "r²SCAN single point, 12 runs: from 5 s (28 atoms, 72 k-points, light settings) to 71 s (56 atoms, 36 k-points, spin-polarised, light settings) on 16 vCPUs, summing to 6.5 min.", "r²SCAN relaxation (28 atoms, 72 k-points, 5 steps): 62 s on 16 vCPUs (Intel Xeon).", "r²SCAN single point with band energies (28 atoms, 84 k-points, bands at 102 k-points): 46 s on 16 vCPUs (Intel Xeon).", "r²SCAN single point with density of states (28 atoms, 63 k-points, 504-point k-mesh for the density of states): 24 s on 16 vCPUs (Intel Xeon).", "r²SCAN+SOC single point with density of states (28 atoms, 63 k-points, 504-point k-mesh for the density of states): 2.6 min on 16 vCPUs (Intel Xeon).", "Together these used 3.1 vCPU-hours."]}}